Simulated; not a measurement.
{"formula": "Ba5Sb3F", "space_group": "I4/mcm", "property": "barrier to an ion's migration", "of": {"ion": "F", "charge": -1, "mechanism": "interstitial", "path": "the easiest"}, "method": {"name": "r²SCAN+rVV10 in a supercell, on paths from nudged elastic bands in the learned potential PET-MAD", "program": "The DFT code, with UPET 0.3.1 and ASE 3.30 for the paths", "known_error": "For insulators' own interstitials we have compared only four barriers with measurements, and plain r²SCAN was 0.2 to 0.4 eV too low for F in three fluorites, and 0.06 for Ag in AgBr."}, "notes": ["The barrier is the least energy, above the lowest form of one isolated interstitial, at which the hops that were found join into an endless path. The energy to make the interstitial, its binding to other defects, and zero-point motion are left out.", "The supercell has 72 atoms and repeats every 13.3 Å, with the crystal's lattice held. The interstitial is made by adding F⁻, against a uniform background charge, so no polaron goes with it.", "The potential's own figures, the hops' lengths and the size corrections come from structures that the learned potential PET-MAD relaxed and DFT didn't. The potential was trained on r²SCAN, and has no notion of charge.", "Each energy has its own size correction, for the strain between the defect and its periodic copies, which the potential finds in a cell of 288 atoms.", "The search follows a limited number of forms and hops, and can miss a lower path.", "Fixed settings of the search for hops, unless a run says otherwise: BFGS relaxes the defect's forms to 0.015 eV/Å or for 150 steps, whichever comes first. Each hop is first relaxed halfway along, in up to 5 of the roomiest ways past the atoms in between. Only hops that may bear on a barrier, and a few more, get a band, by one of those ways. Another way gets one only if its middle lies below that band's top, so a lower way can be missed. A band starts with 5 to 9 images between its ends, and has springs of 1 eV/Å² and the improved tangent. FIRE moves it to 0.3 eV/Å or for 25 steps, and then, with its top image climbing and looser limits for the others, to 0.04 eV/Å or for 80 steps. A band that passes a resting place is split there. A top image that hasn't settled is then moved on its own, by BFGS. A hop is given up if its ends relax to other places, if over 0.12 eV/Å is left on its top image, or if an atom jumps over 2.2 Å between images. In a larger cell BFGS relaxes each form and saddle to 0.01 eV/Å or for 110 steps, with a saddle kept from moving along its unstable mode, or along its band if none is found. It counts as lost there if its fastest atom's distance to one of its 4 nearest neighbours changes by over 0.3 Å. Any band still running 120 minutes into the search is stopped, and so is any relaxation at 180 minutes.", "Fixed settings of the denser bands in PET-MAD: up to 12 hops that still have no saddle, and may decide the easiest path or the barrier that was asked for, get such bands from two starts, and keep the lower. Those have 7 to 35 images between their ends, whatever number the run has set, and springs of 5 eV/Å². FIRE moves them whole for up to 250 steps, and only then do their top images climb, by BFGS. They are given up 220 minutes into the search, and in this potential the search's other two limits on time are 180 minutes longer than usual.", "Fixed settings of DFT's correction of a hop: it takes up to 10 quasi-Newton steps, which start from the potential's force constants and move no atom over 0.2 Å. They end once the next is predicted to change the energy by under 0.02 eV, or 0.06 after the last that is allowed, and that change is added. A saddle whose first forces reach 0.15 eV/Å (rms) is also tested by a step off it, if any step is left.", "The values leave out spin–orbit coupling.", "The remaining notes are on the crystal's structure and ground state.", "Without spin–orbit coupling, a narrow gap in r²SCAN+rVV10 of a compound of Sb, Te, Hg or Tl can be too wide as well as too narrow.", "With spin–orbit coupling a gap in r²SCAN+rVV10 is usually too narrow, so it needn't be nearer the real one than the gap without."], "caution": "Some of these results are doubtful; see the notes after them.", "values": {"barrier_eV": 0.72, "path_crosses_the_crystal": "in the ab plane", "hops_calculated_in_DFT": [{"between": "form A and form A", "length_Å": 2.91, "saddle_above_the_lowest_form_eV": 0.72}], "neighbours_of_the_moving_ion": {"at_the_limiting_saddle": "2 Ba at 2.39 Å and 1 Sb at 3.32 Å", "nearest_other_atom_there": "F at 3.36 Å", "nearest_Ba_there_had_they_not_moved": "2.18 Å"}, "size_correction_in_the_barrier_eV": 0.0, "by_the_learned_potential_alone": {"barrier_eV": 0.53, "energies_along_the_limiting_hop_without_size_correction_eV": [0.0, 0.11, 0.36, 0.53, 0.31, 0.11, 0.01], "limiting_hop_bows_by_Å": 0.6}}, "structure": {"cell": {"a": 9.401, "c": 15.391}, "sites": [["Ba", "4c", 0, 0, 0], ["Ba", "16l", 0.1532, 0.6532, 0.1426], ["Sb", "4a", 0, 0, 0.25], ["Sb", "8h", 0.3488, 0.8488, 0], ["F", "4b", 0, 0.5, 0.25]], "relaxed_in": "r²SCAN+rVV10", "starting_structure": "a guess, made by putting other elements into another crystal's structure, and relaxing or resizing it with learned potentials"}, "ground_state": {"method": "r²SCAN+rVV10", "program": "dft", "energy_above_hull_meV_per_atom": 0, "magnetic_order": "none"}, "notes_on_the_results": {"notes": ["In PET-MAD the perfect supercell is slightly unstable: relaxed from small random shifts, its atoms end up to 0.17 Å from their sites, and its energy falls by 0.8 meV per atom, or 0.06 eV in all. The hops are those of the distorted supercell, with one of each kind standing for the rest.", "As the potential relaxes it, without DFT, the interstitial can rest in several forms. Form A is at (0.16, 0.34, 0.20), with 4 Ba at 2.52 to 2.76 Å, 3 Sb at 3.38 to 3.81 Å and 1 F at 2.55 Å. Form B, which is 0.51 eV higher, is at (0.23, 0.16, 0.00), with 3 Ba at 2.46 to 2.55 Å and 1 Sb at 2.70 Å.", "The path also needs 1 other kind of hop, with a lower saddle, which this calculation left to the potential. The path that was followed crosses the crystal along ⟨110⟩. With other hops, which only the potential followed here and puts no higher than the limiting one, a path crosses the crystal in the ab plane.", "On the potential's interstitial and saddle, r²SCAN+rVV10 found forces of 0.05 eV/Å (rms). Relaxing them in r²SCAN+rVV10 moved atoms by up to 0.09 Å. That took 1 step for the interstitial and 1 step for the saddle.", "Of 14 candidate hops, the potential has a finished band for 10. The search dropped 2 of the 14 beforehand, for lying over about 5 eV halfway or for sliding to another resting place. With no correction for the cell's size, it has the limiting hop's top at 0.53 eV. The lowest hops that this calculation left to the potential are one from form A to form A, in which 2 atoms move, but not in step, by 2.29 and 2.29 Å, with its top at 0.22 eV; one from form A to form A, in which 2 atoms move together, by 2.29 and 2.29 Å, at 0.30 eV; one from form B to form B, of 1.50 Å along ⟨110⟩, at 0.62 eV. Those with no finished band include one from form A to form B, of 4.36 Å, whose roughly relaxed middle lies at 0.92 eV.", "Joining hops into one network in all three directions takes 1.72 eV without a size correction, by a calculation that rests partly on structures which only the potential relaxed. As the potential relaxes it, the path of the 1.72 eV hop bows 2.1 Å, so there may be other ways between its ends, which weren't followed.", "In the supercell the potential has 0.53 eV for the saddle that limits its own easiest path, and on the same structures, with no atom moved, a second potential, PET-OMat, has 0.51 eV."]}, "run_times": {"this_property": ["The learned potential PET-MAD, relaxations and nudged elastic bands for an interstitial's hops, then single points of the smaller cell in PET-OMat (73 atoms, at least 10 paths, minima and saddles relaxed again with 289 atoms): 2.0 h on 16 vCPUs (AMD EPYC).", "The learned potential PET-MAD, finite-difference Hessian to precondition DFT's steps, 2 runs (73 atoms): 54 to 57 s each on 4 vCPUs (AMD EPYC).", "r²SCAN+rVV10 single point, 4 runs (73 atoms, 2 k-points, charged cell): 19 to 33 s each on 16 vCPUs, summing to 95 s.", "Together these used 32 vCPU-hours."]}}